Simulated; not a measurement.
{"formula": "Au7In2SnSb2", "space_group": "C2/m", "property": "Mössbauer parameters", "of": {"nucleus": "119Sn"}, "method": {"name": "r²SCAN", "program": "dft", "known_error": "In our tests its isomer shifts missed 27 measured ones by 0.12 mm/s on average, and its splittings were typically a quarter off, and too large for tin(II)."}, "notes": ["The parameters are for atoms at rest. Velocities are for the γ ray of 23.87 keV. The splitting has the sign of eQVzz, for the excited level's tabulated quadrupole moment Q of −132 mb (Stone, IAEA, INDC(NDS)-0833, 2021).", "The isomer shift is against CaSnO₃ or SnO₂, from the density at the nucleus by a straight line that is fitted to the measured shifts of 27 sites. How well it ranks similar crystals hasn't been tested.", "Spin–orbit coupling is left out, which can move the gradients at and beside Au, In, Sn and Sb. In our tests it moved some heavy elements' by next to nothing, and Bi's in Bi₂Se₃ by over half."], "structure": {"cell": {"a": 6.075, "b": 5.618, "c": 16.135, "beta": 94.81}, "sites": [["Au", "2a", 0, 0, 0], ["Au", "4i", 0.111, 0, 0.423], ["Au", "8j", 0.2144, 0.2497, 0.8588], ["In", "4i", 0.0622, 0, 0.2577], ["Sn", "2b", 0, 0.5, 0], ["Sb", "4i", 0.3828, 0, 0.5763]], "relaxed_in": "r²SCAN", "starting_structure": "a calculated one from the Alexandria database"}, "values": {"sites": {"Sn": {"isomer_shift_mm_per_s": 2.36, "quadrupole_splitting_mm_per_s": 1.2, "Vzz_1e21_V_per_m2": -14.1, "asymmetry": 0.42, "Vzz_axis": "along b (towards a neighbouring Au)"}}}, "ground_state": {"method": "r²SCAN", "program": "dft", "energy_above_hull_meV_per_atom": 104, "magnetic_order": "none"}, "notes_on_the_results": {"notes": ["By Löwdin's projections, Sn's valence shell holds 1.72 s and 2.87 p electrons, of which the p orbital along the axis of Vzz holds 1.02 electrons, and the two across it 0.92 each on average. These counts move charge from anions to cations, so they compare only between sites with like neighbours, and to about 0.03 electron. In our tests an imbalance of under 0.2 electron followed the gradient poorly. In a few test crystals an s electron was worth about +3.6 mm/s of shift, and a p electron −0.4."]}, "run_times": {"this_property": ["r²SCAN single point with electric field gradients, 2 runs (12 atoms): 14 s (384 k-points) and 32 s (768 k-points) on 16 vCPUs (Intel Xeon).", "r²SCAN single point (12 atoms, 384 k-points): 30 s on 16 vCPUs (Intel Xeon).", "Together these used 20 vCPU-minutes."]}}